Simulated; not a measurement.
{"formula": "Y4As3Se", "space_group": "I4/mmm", "property": "optical response and colour of a metal", "method": {"name": "r²SCAN", "program": "dft", "known_error": "In our tests on 21 metals, its reflectance near 633 nm missed the measured one by 4 percentage points in the median, but by 19 to 28 in copper, TiN and AuAl₂, and in an earlier test by 38 in VN."}, "notes": ["The spectrum is that of independent particles, without local fields or spin–orbit coupling. The free electrons' damping isn't calculated, but taken as 0.1 eV. The transitions between bands are smeared by 0.1 eV, and their lifetimes, which would smooth peaks and dips, are left out.", "A reflectance is a flat surface's at normal incidence, and the colour is that of its mirror reflection in daylight. They and ε are means over polarisations. The film is free-standing and has that mean ε, and the sunlight is AM1.5G. The sphere is far smaller than the wavelength, and a value for a range is a mean over photon energy.", "The lowest plasmon is taken as the first energy at which ε₁ rises through zero with an ε₂ under 2, or under 5 if that zero is sharp. The strongest peak of energy loss can lie far higher."], "values": {"unscreened_plasma_energy_of_free_electrons_eV": 3.78, "least_unscreened_plasma_energy_over_polarisations_eV": 3.62, "polarisation_of_plasmon_and_onset": "none, as they are those of the mean ε", "lowest_plasmon_eV": 1.19, "interband_onset_eV": null, "width_of_clear_window_above_plasmon_eV": 0.31, "reflectance_percent": {"450 nm": 33, "550 nm": 31, "633 nm": 28, "650 nm": 28}, "permittivity_at_633_nm": {"ε1": 8.2, "ε2": 5.1}, "interband_ε2": {"0.5 eV": 4.5, "0.75 eV": 1.2, "1 eV": 0.44, "1.25 eV": 0.29, "1.5 eV": 1.0, "2 eV": 4.9, "3 eV": 8.5, "5 eV": 8.8}, "colour_CIELAB": {"L*": 62, "a*": -2, "b*": -4, "C*": 4}, "sunlight_absorbed_by_an_opaque_piece_percent": 63, "daylight_through_a_10_nm_film_percent": 51, "width_of_hyperbolic_range_eV": 0.0, "absorption_of_a_small_sphere_in_water_um2_per_um3": {"400 to 700 nm": 9.7, "700 to 1350 nm": 13}, "mean_interband_ε2_from_800_to_2500_nm": 1.0}, "structure": {"cell": {"a": 5.805, "c": 11.609}, "sites": [["Y", "4c", 0, 0.5, 0], ["Y", "4e", 0, 0, 0.2453], ["As", "2a", 0, 0, 0], ["As", "4d", 0, 0.5, 0.25], ["Se", "2b", 0, 0, 0.5]], "relaxed_in": "r²SCAN", "starting_structure": "a calculated one from the Alexandria database"}, "ground_state": {"method": "r²SCAN", "program": "dft", "energy_above_hull_meV_per_atom": 1, "magnetic_order": "none"}, "notes_on_the_results": {"notes": ["The free electrons' plasma energy is 3.78 eV (3.9 across c and 3.6 along c). With the transitions between bands, the lowest plasmon lies at 1.19 eV, where the mean ε₁ rises through zero and ε₂, with the free electrons' part, is 1.2. By axis, the lowest plasmons are: 1.18 eV across c and 1.19 eV along c.", "Up to 8 eV, the mean ε₂ of the transitions between bands has a local peak of 9.2 at 4.8 eV. It is already over 1 at 0.3 eV, the lowest energy that is looked at, so no onset is given. But it falls under 1 higher up. Counting only energies below 5 eV, it stays there longest from 0.79 eV, and that stretch ends at 1.50 eV. It stays under 1 from the plasmon up to 1.50 eV, which is a clear window of 0.31 eV.", "Between 0.5 and 5 eV, a small sphere of it in water absorbs with its most prominent peak at 1.05 eV, where its cross-section for each volume is 70 μm² per μm³ and ε is −3.5 + 1.5i. The sphere's plasmon needs ε₁ near −3.5 and a small ε₂.", "From 6.03 eV to 6.11 eV, ε₁ is negative for one polarisation and positive for another, and that is the widest of several such stretches. But to count as hyperbolic it has to be larger in size than ε₂ in both, and no such range is 0.05 eV wide. Within that stretch it comes nearest at 6.06 eV, where ε is −0.12 + 8.1i across c and 0.13 + 8.3i along c."]}, "run_times": {"this_property": ["r²SCAN single point with independent-particle optics (8 atoms, 392 k-points, 75 empty bands): 18 min on 4 vCPUs (AMD EPYC)."]}}